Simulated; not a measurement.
{"molecule": "Fe(CO)(NO)2", "what": "The cross section and rate for the ionisation of carbonyldinitrosyliron by electrons, with its polarisability, in the gas", "formula": "CFeN2O3", "ligands": {"CO": "carbonyl", "NO": "nitrosyl"}, "about": "Each species is calculated as one molecule in vacuum, in its lowest form found. Molecules are chosen to fill series, and some have never been made.", "series": ["The ions of Fe(CO)ₙ(NO)2, in the gas", "The ions of Fe(CO)(NO)ₙ, in the gas"], "method": {"structure": "The lowest form found of the neutral, a singlet, from starts that the learned potential OrbMol-v2 proposed. It was relaxed in ωB97X-D3(BJ), in PySCF.", "cross_section": "The binary-encounter-Bethe (BEB) model of Kim and Rudd (Phys. Rev. A 50, 3954), a formula with no fitted constant, on the binding and kinetic energies of Hartree–Fock orbitals from PySCF 2.15.1. Those are in def2-TZVP. The level with the largest share (97%) of the orbital that ωB97X-D3(BJ)'s ion lacks is moved to ωB97M-V's vertical ionisation energy, as is any that lies above that, and the others keep Hartree–Fock's energies, which are often too deep. The rates depend strongly on those levels, so they're rougher than the peak. It's the total over all the ions that a collision gives, but leaves out excitation followed by autoionisation. Orbitals of like energies are listed together. Atoms beyond Ne have that basis uncontracted, and SBKJC core potentials, after Huo and Kim (Chem. Phys. Lett. 319, 576). Ionisation from those cores is left out.", "on_G₀W₀'s_levels": "The same sum, on ωB97X-D3(BJ)'s orbitals in that basis, with their binding energies from PySCF's G₀W₀ (density-fitted, by analytic continuation), and with no level moved. Each estimates a band of the photoelectron spectrum, without spin–orbit coupling, though beyond about 20 eV a real band often breaks up into satellites. Levels that DFT puts deeper than 40 eV only keep DFT's energies, and are marked so. A level's make-up is Löwdin's, in the free atoms' orbitals. Each spin has levels of its own, which only roughly stand for the ion's multiplets.", "dipole_and_polarisability": "ωB97M-V without its VV10 term, in PySCF, with all electrons in x2c-TZVPPall and diffuse functions. The polarisability is the electronic part alone, from the dipole in small static fields."}, "checks_against_measurements": ["On 1 measured peak cross section of a transition metal's compound, BEB on Hartree–Fock's levels is off by 0.30 Å² (2.0%), but that is too few to judge. BEB on G₀W₀'s levels is off by 9.7%.", "The rates, and the cross sections away from the peak, aren't checked.", "On 23 measured first photoelectron bands of transition metals' compounds (mostly closed shells), G₀W₀ is off by a mean of 0.25 eV (2.6%) and at most 0.7 eV, which passes the limit of 5% that was set beforehand. Their deeper levels aren't checked.", "On 16 measured polarisabilities (of hydrides, halides, three metallocenes and OsO4), ωB97M-V is off by a mean of 0.31 Å³ (3.6%), which passes the limit of 6% that was set beforehand, as do its trends. It had no case like this one, so this counts as unchecked."], "doubts": ["Some of these results are doubtful; see the notes after them."], "vertical_ionisation_energy_eV": {"ωB97M-V": 8.19, "PBE0-D3(BJ)": 8.17, "r²SCAN-D4": 8.03, "B2GP-PLYP-D3(BJ)": 7.75, "CCSD(T)": 7.76}, "Hartree–Fock_orbitals_[binding_eV,kinetic_eV,electrons]": [[10.3, 65.8, 1, "moved to the ionisation energy"], [10.5, 62.8, 2], [10.7, 64.5, 1], [12.9, 157.7, 1], [13.6, 83.5, 1], [13.8, 60.4, 2], [14.1, 49.2, 1], [15.3, 85.7, 1], [16.1, 87.9, 1], [17.4, 139.4, 1], [17.4, 180.7, 1], [18.8, 66.6, 1], [19.0, 78.5, 1], [19.1, 58.4, 3], [19.5, 56.8, 5], [19.6, 188.7, 1], [19.7, 113.1, 2], [19.9, 55.5, 1], [21.1, 104.7, 1], [22.9, 85.9, 1], [23.9, 73.8, 2], [24.2, 86.3, 1], [26.8, 74.9, 1], [27.5, 70.0, 1], [39.6, 72.7, 2], [42.1, 77.0, 2], [43.2, 78.5, 2], [68.9, 101.4, 1], [70.3, 102.6, 2], [81.3, 105.1, 2], [83.3, 106.0, 1], [111.2, 55.7, 1], [121.5, 56.8, 1], [311.4, 436.1, 2], [425.2, 602.0, 4], [562.0, 794.5, 6]], "BEB_cross_section_Å²": {"10 eV": 0.117, "12 eV": 0.401, "15 eV": 1.01, "20 eV": 2.32, "30 eV": 5.37, "50 eV": 8.66, "70 eV": 9.95, "100 eV": 10.5, "200 eV": 9.39, "500 eV": 6.14, "1000 eV": 3.9}, "its_peak": {"eV": 104, "Å²": 10.5}, "BEB_rate_coefficient_for_Maxwellian_electrons_m³_per_s": {"kT = 2 eV": {"value": 2.1e-16, "with_the_methods'_highest_and_lowest_ionisation_energies": [2.1e-16, 2.6e-16]}, "kT = 3 eV": {"value": 1.5e-15, "with_the_methods'_highest_and_lowest_ionisation_energies": [1.5e-15, 1.7e-15]}, "kT = 5 eV": {"value": 9.7e-15, "with_the_methods'_highest_and_lowest_ionisation_energies": [9.7e-15, 1e-14]}, "kT = 10 eV": {"value": 5.5e-14, "with_the_methods'_highest_and_lowest_ionisation_energies": [5.5e-14, 5.6e-14]}}, "on_G₀W₀'s_levels": {"G₀W₀_levels_[binding_eV,kinetic_eV,electrons,make-up]": [[8.2, 70.0, 1, "48% N 2p, 36% O 2p"], [8.6, 147.7, 1, "79% Fe 3d"], [8.7, 72.0, 1, "42% N 2p, 38% O 2p"], [9.0, 82.2, 1, "36% O 2p, 31% N 2p"], [9.4, 84.8, 1, "38% O 2p, 33% N 2p"], [9.7, 149.5, 1, "57% Fe 3d"], [10.5, 181.4, 1, "94% Fe 3d"], [10.7, 156.8, 1, "69% Fe 3d"], [11.2, 172.7, 2, "82% Fe 3d"], [15.0, 54.5, 3, "52% O 2p, 43% N 2p"], [15.0, 70.7, 1, "41% N 2p, 40% O 2p"], [16.0, 54.8, 1, "33% C 2s, 28% C 2p"], [16.2, 73.4, 1, "24% C 2s, 23% Fe 3d"], [16.2, 76.2, 1, "39% O 2p, 25% N 2p"], [16.7, 56.6, 5, "57% O 2p, 32% N 2p"], [17.0, 56.5, 3, "65% O 2p, 26% C 2p"], [17.0, 65.8, 1, "45% O 2p, 24% N 2p"], [17.0, 75.2, 1, "46% O 2p"], [17.7, 66.5, 1, "46% O 2p, 22% N 2p"], [20.0, 70.9, 2, "53% O 2p, 20% O 2s"], [20.6, 76.9, 1, "39% N 2s, 23% O 2s"], [21.2, 72.7, 1, "35% N 2s"], [22.3, 77.5, 1, "42% N 2s, 24% O 2s"], [22.9, 71.8, 1, "39% N 2s, 21% O 2s"], [34.9, 75.3, 2, "48% O 2s, 26% N 2s"], [36.0, 78.4, 4, "53% O 2s"], [62.2, 102.5, 3, "99% Fe 3p", "DFT's"], [66.5, 104.3, 3, "99% Fe 3p", "DFT's"], [97.6, 55.7, 1, "97% Fe 3s", "DFT's"], [101.7, 56.3, 1, "97% Fe 3s", "DFT's"], [283.9, 435.4, 2, "99% C 1s", "DFT's"], [395.3, 601.4, 4, "100% N 1s", "DFT's"], [525.6, 793.7, 6, "100% O 1s", "DFT's"]], "BEB_cross_section_Å²": {"10 eV": 0.293, "12 eV": 0.866, "15 eV": 1.73, "20 eV": 3.8, "30 eV": 7.63, "50 eV": 11.4, "70 eV": 12.8, "100 eV": 13.3, "200 eV": 11.7, "500 eV": 7.6, "1000 eV": 4.81}, "its_peak": {"eV": 98, "Å²": 13.3}, "BEB_rate_coefficient_for_Maxwellian_electrons_m³_per_s": {"kT = 2 eV": 4.2e-16, "kT = 3 eV": 2.7e-15, "kT = 5 eV": 1.5e-14, "kT = 10 eV": 7.9e-14}, "agreement": "Its first level, at 8.19 eV, is within 1% of ωB97M-V's vertical ionisation energy. Its peak is 27% above that on Hartree–Fock's levels, and its rate at kT = 3 eV is 78% above theirs."}, "in_ωB97M-V": {"dipole_moment_D": 1.58, "mean_polarisability_Å³": 12.4}, "atoms_in_ωB97X-D3(BJ)_Å": "Fe 0.000 0.000 0.000; C 1.107 -1.138 -1.113; O 1.752 -1.801 -1.761; N 0.306 1.667 -0.431; O 0.542 2.770 -0.752; N -0.943 -1.012 1.071; O -1.555 -1.726 1.771", "notes_on_the_results": {"doubts": ["ωB97M-V is 0.43 eV from CCSD(T) for the vertical ionisation energy, so the main value is unsure.", "In ωB97M-V, Fe(CO)(NO)2 is a mixture of spins (⟨S²⟩ is 2.51, against 0.00 for a pure singlet), and no energy is corrected for that.", "In ωB97M-V, Fe(CO)(NO)2⁺ at the neutral's structure is a mixture of spins (⟨S²⟩ is 2.19, against 0.75 for a pure doublet), and no energy is corrected for that."]}, "run_times": ["ωB97X-D3(BJ) relaxations of a neutral species, with its vibrations, and its single points in four functionals and with spin–orbit coupling, and its ions at that structure, its Hartree–Fock orbitals and its dipole in small fields, in PySCF (7 atoms): 1,275 s on 8 vCPUs (AMD EPYC).", "ωB97X-D3(BJ) single points of a neutral and its cation, with the neutral's Hartree–Fock orbitals and G0W0 levels, in PySCF (7 atoms): 207 s on 4 vCPUs (Intel Xeon)."]}